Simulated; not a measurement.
{"formula": "Rb2MnTe2", "space_group": "Ibam", "property": "effective masses", "method": {"name": "r²SCAN+rVV10 without spin–orbit coupling or phonons, as the bare bands' conductivity masses, averaged over each edge's carriers at 300 K", "program": "The DFT code and BoltzTraP2 26.3.1", "known_error": "We have no test on magnets or on bands as narrow as its electrons' and holes', whose masses depend strongly on the functional, and whose real carriers often hop as small polarons."}, "notes": ["A carrier's mass is the harmonic mean over directions.", "The distance to the next band is the least at one k-point, among the states within 0.1 eV of the edge.", "Spin–orbit coupling on its heavy atoms can change the masses markedly.", "The moments are held in their order, which a real crystal may have lost at 300 K. Another order, even of nearly the same energy, can halve or double a heavy mass.", "Values are capped at 50 mₑ. A heavier mass is only rough, and the interpolation's noise can make it far too light.", "Coordinates of k are in the reciprocal axes of the conventional cell.", "The remaining notes are on the crystal's structure and ground state.", "Without a U, the gap in r²SCAN+rVV10 of a compound with moments on an open d shell can be several times too narrow.", "With spin–orbit coupling a gap in r²SCAN+rVV10 is usually too narrow, so it needn't be nearer the real one than the gap without.", "r²SCAN+rVV10 can choose the wrong magnetic order, or give one to a crystal that really has none."], "caution": "Some of these results are doubtful; see the notes after them.", "structure": {"cell": {"a": 7.63, "b": 14.612, "c": 6.951}, "sites": [["Rb", "8j", 0.173, 0.3558, 0], ["Mn", "4a", 0, 0, 0.25], ["Te", "8j", 0.1921, 0.105, 0]], "relaxed_in": "r²SCAN+rVV10", "starting_structure": "a measured one from the Crystallography Open Database"}, "values": {"electron_mass_mₑ": 3.1, "electron_masses_by_direction_mₑ": {"along c": 2.2, "along a": 2.9, "along b": 5.5}, "electron_density_of_states_mass_mₑ": 3.0, "effective_density_of_conduction_states_at_300_K_per_cm3": 1.3e+20, "conduction_bottom_at": "zone-boundary point k = (0, 1, 0)", "distance_to_the_next_conduction_band_of_its_spin_eV": 0.01, "hole_mass_mₑ": 5.8, "hole_masses_by_direction_mₑ": {"along c": 2.6, "along a": 8.2, "along b": "over 50"}, "hole_density_of_states_mass_mₑ": 8.2, "effective_density_of_valence_states_at_300_K_per_cm3": 5.9e+20, "valence_top_at": "near k = (0, 0, 0.42)", "distance_to_the_next_valence_band_of_its_spin_eV": 0.02}, "ground_state": {"method": "r²SCAN+rVV10", "program": "dft", "energy_above_hull_meV_per_atom": 0, "magnetic_order": "antiferromagnetic"}, "notes_on_the_results": {"notes": ["Holes, whose edge lies at a point near k = (0, 0, 0.42): 2.62 mₑ along c, 8.21 along a and 64 along b, with a harmonic mean of 5.78. Their density-of-states mass, with all bands and valleys, is 8.18 mₑ. At the edge's own wavevector, the next band of its spin lies 0.08 eV lower. Among the states within 0.1 eV of the edge, that vertical distance falls to about 0.02 eV.", "HSE06 puts the conduction bottom at Γ, so the electrons' masses may differ from these."]}, "run_times": {"this_property": ["r²SCAN+rVV10 single point with band energies, 5 runs (10 atoms, 120 k-points, spin-polarised): from 21 s (bands at 30 k-points) to 1.7 min (bands at 320 k-points) on 16 vCPUs (AMD EPYC), summing to 5.3 min.", "BoltzTraP2, band interpolation and Boltzmann transport (10 atoms, 20 bands, 424 irreducible k-points): 5 s on 4 vCPUs (AMD EPYC).", "Together these used 86 vCPU-minutes."]}}